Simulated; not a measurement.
{"formula": "Pb2P2Se6", "space_group": "P2_1/c", "property": "Bader charges", "method": {"name": "r²SCAN+rVV10, with Bader's analysis of the density", "program": "our DFT code", "known_error": "In our tests on over 100 crystals, our DFT code's and VASP's mean charges of an element differed by 0.01 e in the median, and by about 0.3 e at most, in perchlorates, where our DFT code's match a calculation with all the electrons."}, "notes": ["A Bader charge is not an oxidation state: in a salt it's usually smaller, and in an alloy it also counts how the atoms share the space.", "Our own script averages the atoms' charges, and gives any maximum of the density on a bond between two like atoms of a non-metal or metalloid to those atoms.", "The values leave out spin–orbit coupling.", "The remaining notes are on the crystal's structure and ground state.", "Without spin–orbit coupling, the gap in r²SCAN+rVV10 of a compound of Pb, Bi or Po can be far wider than the real one, as it is in PbTe and Bi₂Te₃.", "With spin–orbit coupling a gap in r²SCAN+rVV10 is usually too narrow, so it needn't be nearer the real one than the gap without."], "caution": "The crystal's structure or ground state is in some doubt; see the notes after the results.", "structure": {"cell": {"a": 6.955, "b": 7.669, "c": 11.829, "beta": 124.43}, "sites": [["Pb", "4e", 0.2148, 0.1125, 0.2522], ["P", "4e", 0.1236, 0.6079, 0.0635], ["Se", "4e", 0.1082, 0.192, 0.9441], ["Se", "4e", 0.2779, 0.7022, 0.956], ["Se", "4e", 0.3755, 0.0028, 0.7659]], "relaxed_in": "r²SCAN+rVV10", "starting_structure": "a calculated one from the Materials Project"}, "values": {"mean_charges_e": {"Pb": 1.04, "P": 0.41, "Se": -0.48}, "mean_basin_volumes_Å3": {"Pb": 24.9, "P": 14.7, "Se": 30.2}}, "ground_state": {"method": "r²SCAN+rVV10", "program": "our DFT code", "energy_above_hull_meV_per_atom": 0, "magnetic_order": "none"}, "notes_on_the_results": {"notes": ["The remaining notes are on the crystal's structure and ground state.", "The ground state's band edges weren't searched for again with spin–orbit coupling, so its gap with that may be too wide."]}, "run_times": {"this_property": ["Our DFT code, r²SCAN+rVV10 single point with Bader charges (20 atoms, 72 k-points): 21 s on 16 vCPUs (AMD EPYC)."]}}